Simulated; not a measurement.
{"formula": "Ti3NiIr2InAl2", "space_group": "Amm2", "property": "Bader charges", "method": {"name": "r²SCAN, with Bader's analysis of the density", "program": "our DFT code", "known_error": "In our tests on over 100 crystals, our DFT code's and VASP's mean charges of an element differed by 0.01 e in the median, and by about 0.3 e at most, in perchlorates, where our DFT code's match a calculation with all the electrons."}, "notes": ["A Bader charge is not an oxidation state: in a salt it's usually smaller, and in an alloy it also counts how the atoms share the space.", "Our own script averages the atoms' charges, and gives any maximum of the density on a bond between two like atoms of a non-metal or metalloid to those atoms.", "Electrons between the atoms, as in an electride, count as an atom's unless the density has a maximum there.", "The values leave out spin–orbit coupling."], "structure": {"cell": {"a": 3.043, "b": 12.51, "c": 7.231}, "sites": [["Ti", "2a", 0, 0, 0], ["Ti", "4d", 0, 0.1997, 0.4217], ["Ni", "2a", 0, 0, 0.6414], ["Ir", "4e", 0.5, 0.1703, 0.1077], ["In", "2b", 0.5, 0, 0.3549], ["Al", "4e", 0.5, 0.1343, 0.7487]], "relaxed_in": "r²SCAN", "starting_structure": "a calculated one from the Open Quantum Materials Database"}, "values": {"mean_charges_e": {"Ti": 1.45, "Ni": -2.34, "Ir": -2.59, "In": -0.06, "Al": 1.61}, "mean_basin_volumes_Å3": {"Ti": 10.0, "Ni": 21.1, "Ir": 26.3, "In": 18.3, "Al": 7.8}}, "ground_state": {"method": "r²SCAN", "program": "our DFT code", "energy_above_hull_meV_per_atom": 30, "magnetic_order": "none"}, "run_times": {"this_property": ["Our DFT code, r²SCAN single point with Bader charges (9 atoms, 660 k-points): 42 s on 4 vCPUs (AMD EPYC)."]}}